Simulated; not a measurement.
{"formula": "Ga2GeBr8", "space_group": "C2/m", "property": "spin–orbit splittings at the band edges", "method": {"name": "r²SCAN with spin–orbit coupling", "program": "dft", "known_error": "In our tests on 11 semiconductors with no atom heavier than tellurium, r²SCAN's split-off energies were typically 5% under the measured ones (in Carrier and Wei, arXiv:cond-mat/0403409), while its gaps are usually too narrow, and its spin splittings have had only one test against measurement (Sakano et al., arXiv:1205.3005)."}, "notes": ["The bands, and so the gap, were made self-consistent with spin–orbit coupling, with no atom moved.", "The crystal has an inversion, which with time reversal keeps every level twofold, so no band's spins are split.", "Coordinates of k are in the reciprocal axes of the conventional cell.", "The remaining notes are on the crystal's structure and ground state.", "The gap of a halide in r²SCAN+rVV10 is typically 25 to 35% too narrow, by our tests."], "caution": "The crystal's structure or ground state is in some doubt; see the notes after the results.", "values": {"r²SCAN_gap_without_the_coupling_eV": 2.97, "r²SCAN_gap_with_the_coupling_eV": 2.96, "valence_top_at": "near k = (0.98, 0.23, −0.5)", "conduction_bottom_at": "near k = (0.01, 0, −0.26)", "valence_spin_splitting_meV": 0, "valence_spin_splitting_coefficient_α_eV_Å": 0, "conduction_spin_splitting_meV": 0, "conduction_spin_splitting_coefficient_α_eV_Å": 0}, "structure": {"cell": {"a": 13.557, "b": 8.05, "c": 6.405, "beta": 93.86}, "sites": [["Ga", "4i", 0.1803, 0, 0.6263], ["Ge", "2a", 0, 0, 0], ["Br", "4i", 0.1776, 0, 0.2581], ["Br", "4i", 0.3423, 0, 0.7517], ["Br", "8j", 0.0905, 0.2304, 0.7455]], "relaxed_in": "r²SCAN+rVV10", "starting_structure": "a calculated one from the Open Quantum Materials Database"}, "ground_state": {"method": "r²SCAN+rVV10", "program": "dft", "energy_above_hull_meV_per_atom": 12, "magnetic_order": "none"}, "notes_on_the_results": {"notes": ["Without the coupling, neither edge is a threefold level that lies clear of the other bands, so no split-off energy is given.", "The remaining notes are on the crystal's structure and ground state.", "The crystal's relaxation moved far from the starting structure.", "The crystal lies 12 meV per atom above another structure of this formula, one from Alexandria in space group C2/c."]}, "run_times": {"this_property": ["r²SCAN single point, 2 runs (11 atoms): 14 s (30 k-points) and 17 s (120 k-points) on 4 vCPUs (Intel Xeon).", "r²SCAN single point with band energies (11 atoms, 30 k-points, bands at 68 k-points): 6 s on 16 vCPUs (Intel Xeon).", "r²SCAN single point with band energies, 2 runs (11 atoms, 30 k-points): 12 s (bands at 15 k-points) and 23 s (bands at 34 k-points) on 4 vCPUs (Intel Xeon).", "r²SCAN+SOC single point with band energies (11 atoms, 30 k-points, with a search for the band edges over many further k-points): 7 s on 16 vCPUs (AMD EPYC).", "Together these used 7.9 vCPU-minutes."]}}